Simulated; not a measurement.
{"formula": "NiTiO3", "space_group": "R-3", "property": "the gap and the moments in a hybrid functional", "method": {"name": "a hybrid functional, starting from the crystal as relaxed in r²SCAN+U (U = 2.4 eV on Ni and 1.4 eV on Ti)", "program": "dft", "settings": {"hybrid": "B3LYP"}, "run_in": "B3LYP", "as_run": ["The DFT code calculated the crystal as relaxed in r²SCAN+U, with no atom moved and in its magnetic order, in B3LYP, which has 20% exact exchange at every range, with parameters fitted to molecules."], "in_general": "Bands and any moments are made self-consistent in the hybrid from the ground state's magnetic order, with atoms held and without spin–orbit coupling. The less a crystal screens, the more exact exchange it needs. In our tests against 125 nonmagnetic solids' measured gaps, HSE06 was mostly nearer where PBE0 gave under 5 eV, which averaged 0.5 too wide. PBE0 was nearer above. Beyond 6.5 eV both fell short. The DFT code gives the levels and the moments, and our own scripts find the band edges among them."}, "notes": ["The DFT code calculated the crystal as relaxed in r²SCAN+U, with no atom moved and in its magnetic order, in B3LYP, which has 20% exact exchange at every range, with parameters fitted to molecules."], "structure": {"cell": {"a": 5.042, "c": 13.797}, "sites": [["Ni", "6c", 0, 0, 0.1496], ["Ti", "6c", 0, 0, 0.356], ["O", "18f", 0.0157, 0.7015, 0.2533]], "relaxed_in": "r²SCAN+U (U = 2.4 eV on Ni and 1.4 eV on Ti)", "starting_structure": "a measured one from the Crystallography Open Database"}, "values": {"band_gap_by_B3LYP_in_eV": 4.35}, "notes_on_the_results": {"notes": ["Band gap (B3LYP): 4.35 eV, direct. That is in the zone of the magnetic cell, which is twice as large as the crystal's primitive cell and folds its bands. r²SCAN+U's own gap is 3.27 eV, and direct.", "Moments in B3LYP: Ni 1.67 (1.69 before) μB, with a net moment of 0.00 μB per formula unit."]}, "run_times": {"this_calculation": ["B3LYP single point with band energies (20 atoms, 32 k-points, bands at 3 k-points, spin-polarised): 4.1 min on 16 vCPUs (Intel Xeon)."]}}